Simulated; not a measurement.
{"formula": "Na3TaF8", "space_group": "C2/c", "property": "effective masses", "method": {"name": "r²SCAN without spin–orbit coupling or phonons, as the bare bands' conductivity masses, averaged over each edge's carriers at 300 K", "program": "The DFT code and BoltzTraP2 26.3.1"}, "notes": ["A carrier's mass is the harmonic mean over directions.", "The distance to the next band is the least at one k-point, among the states within 0.1 eV of the edge.", "A density-of-states mass gives the effective density of states at 300 K, and can lie under the conductivity mass where a band isn't parabolic.", "Values are capped at 50 mₑ. A heavier mass is only rough, and the interpolation's noise can make it far too light.", "Coordinates of k are in the reciprocal axes of the conventional cell.", "The remaining notes are on the crystal's structure and ground state.", "The gap of a halide in r²SCAN is typically 25 to 35% too narrow, by our tests."], "caution": "Some of these results are doubtful; see the notes after them.", "values": {"electron_mass_mₑ": 16, "electron_masses_by_direction_mₑ": {"at 15° from the normal to the bc plane": 12, "along b": 13, "at 15° from c": 37}, "electron_density_of_states_mass_mₑ": 11, "effective_density_of_conduction_states_at_300_K_per_cm3": 9.1e+20, "conduction_bottom_at": "zone-boundary point k = (1, 0, 0)", "distance_to_the_next_conduction_band_eV": 0.0, "hole_mass_mₑ": 22, "hole_masses_by_direction_mₑ": {"at 3° from the normal to the ab plane": 12, "at 3° from a": 35, "along b": "over 50"}, "hole_density_of_states_mass_mₑ": 17, "effective_density_of_valence_states_at_300_K_per_cm3": 1.8e+21, "valence_top_at": "Γ", "distance_to_the_next_valence_band_eV": 0.0}, "structure": {"cell": {"a": 11.506, "b": 5.336, "c": 11.084, "beta": 120.81}, "sites": [["Na", "4c", 0.25, 0.25, 0], ["Na", "8f", 0.1352, 0.2421, 0.6008], ["Ta", "4e", 0, 0.3164, 0.25], ["F", "8f", 0.0575, 0.4614, 0.9174], ["F", "8f", 0.062, 0.1276, 0.1387], ["F", "8f", 0.1563, 0.1102, 0.3909], ["F", "8f", 0.1676, 0.487, 0.7858]], "relaxed_in": "r²SCAN", "starting_structure": "a measured one from the Crystallography Open Database"}, "ground_state": {"method": "r²SCAN", "program": "dft", "energy_above_hull_meV_per_atom": 0, "magnetic_order": "none"}, "notes_on_the_results": {"notes": ["Holes, whose edge lies at Γ: 11.5 mₑ at 3° from the normal to the ab plane, 35.4 at 3° from a and 52 along b, with a harmonic mean of 22.3. Their density-of-states mass, with all bands and valleys, is 17.4 mₑ. At the edge's own wavevector, the next band lies 0.17 eV lower. Among the states within 0.1 eV of the edge, that vertical distance falls to zero.", "The interpolation failed our checks on a uniform k-mesh of 200 points, so these masses are from one of 540, with any finer points near the band edges.", "The remaining notes are on the crystal's structure and ground state.", "Learned potentials relaxed some other structures of this formula and put them higher, and DFT didn't calculate them, so one may still be lower."], "on_the_method": {"known_error": "We have no test on bands as narrow as its electrons' and holes', whose masses depend strongly on the functional, and whose real carriers often hop as small polarons."}}, "run_times": {"this_property": ["r²SCAN single point with band energies, 9 runs (24 atoms, 50 k-points): from 9 s (bands at 58 k-points) to 37 s (bands at 400 k-points) on 16 vCPUs (AMD EPYC), summing to 3.2 min.", "r²SCAN single point with band energies (24 atoms, 50 k-points, bands at 12 k-points): 18 s on 4 vCPUs (AMD EPYC).", "BoltzTraP2, band interpolation and Boltzmann transport, 2 runs (24 atoms, 10 bands): 8 s (202 irreducible k-points) and 15 s (709 irreducible k-points) on 4 vCPUs (Intel Xeon).", "Together these used 54 vCPU-minutes."]}}